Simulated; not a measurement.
{"formula": "Y4MgNi", "space_group": "F-43m", "property": "magnetic ground state among collinear orders", "method": {"name": "r²SCAN", "program": "dft", "known_error": "On metals with no moment on V to Ni or in an f shell in our tests, it told rightly whether a magnet has a net moment or is an antiferromagnet in 4 of 7, gave moments to 7 of 18 that have no magnetic order, and made weak magnets' moments several times too large. Its competing phases and elements may have used any of our builds. Put on one zero, their energies agreed within 0.13 meV per atom in nine of ten, but about one magnetic run in fifty ended in another state."}, "notes": ["The moments are spins alone, and a site's is that within a sphere whose radius is about 0.4 of its atom's shortest bond.", "A label such as Y1 counts that element's sites, in the structure's order."], "caution": "Some of these results are doubtful; see the notes after them.", "structure": {"cell": {"a": 13.709}, "sites": [["Y", "16e", 0.0954, 0.0954, 0.0954], ["Y", "24f", 0.3142, 0, 0], ["Y", "24g", 0.5627, 0.25, 0.25], ["Mg", "16e", 0.3287, 0.3287, 0.3287], ["Ni", "16e", 0.8916, 0.8916, 0.8916]], "relaxed_in": "r²SCAN", "starting_structure": "a calculated one from the Materials Project"}, "values": {"magnetic_order": "ferromagnetic", "kind_of_order_is_decided_in_this_method": false, "net_moment_μB_per_formula_unit": 0.81, "magnetisation_T": 0.058, "site_moments_μB": {"Y1": 0.06, "Y2": 0.06, "Y3": 0.06, "Mg": 0.04}, "spin_polarisation_at_fermi_level_percent": -7, "list_of_orders": [{"order": "parallel spins", "energy_meV_per_magnetic_atom": 0}, {"order": "no moments", "energy_meV_per_magnetic_atom": 0.8}]}, "ground_state": {"method": "r²SCAN", "program": "dft", "energy_above_hull_meV_per_atom": 0}, "notes_on_the_results": {"notes": ["By their coarse meshes of k-points, the list's energies can be several meV off.", "The polarisation is averaged over about 0.1 eV, and is negative since it favours the minority spin.", "The magnetic order is undecided, since the lowest states are too close to rank with confidence. One of them has no moments, and the values are for another. DFT often gives a metal weak moments that the real one lacks, so this one's may not be real.", "This is the lowest state found from 11 collinear starts. The list's distances and energies, per Y, are from rougher runs with fewer k-points, on the structure relaxed from parallel spins. With the full k-points, and relaxed only where that promised a gain, the best other state lies 0.9 meV per Y higher."]}}